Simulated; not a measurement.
{"formula": "Sc8Ge3SbTe4", "space_group": "R-3m", "property": "Mössbauer parameters", "of": {"nucleus": "121Sb"}, "method": {"name": "r²SCAN", "program": "dft", "known_error": "In our tests its isomer shifts missed 16 measured ones by 0.5 mm/s on average, and its quadrupole couplings missed 83 measured ones of various elements, three of them Sb's, by 10% in the median."}, "notes": ["The parameters are for atoms at rest. Velocities are for the γ ray of 37.13 keV. The coupling is eQVzz, for the ground level's tabulated quadrupole moment Q of −543 mb (Stone, IAEA, INDC(NDS)-0833, 2021).", "The isomer shift is against InSb, from the density at the nucleus by a straight line that is fitted to the measured shifts of 16 sites. In our tests that line put InSb itself at +0.47 mm/s, and not at zero. How well it ranks similar crystals hasn't been tested.", "Spin–orbit coupling is left out, which can move the gradients at and beside Sb and Te. In our tests it moved some heavy elements' by next to nothing, and Bi's in Bi₂Se₃ by over half."], "caution": "Some of these results are doubtful; see the notes after them.", "structure": {"cell": {"a": 8.112, "c": 20.165}, "sites": [["Sc", "6c", 0, 0, 0.2391], ["Sc", "18h", 0.16, 0.84, 0.0928], ["Ge", "9d", 0.5, 0, 0.5], ["Sb", "3b", 0, 0, 0.5], ["Te", "3a", 0, 0, 0], ["Te", "9e", 0.5, 0, 0]], "relaxed_in": "r²SCAN", "starting_structure": "a calculated one from the Alexandria database"}, "values": {"sites": {"Sb": {"isomer_shift_mm_per_s": 1.42, "quadrupole_coupling_mm_per_s": -0.07}}}, "ground_state": {"method": "r²SCAN", "program": "dft", "energy_above_hull_meV_per_atom": 13, "magnetic_order": "none"}, "notes_on_the_results": {"notes": ["At Sb, a coarser mesh of k-points changes the quadrupole coupling by 0.02 mm/s.", "So its gradient, in 10²¹ V/m², isn't given as a value: Vzz = +0.148 along c and η = 0.", "By Löwdin's projections, Sb's valence shell holds 1.57 s and 4.09 p electrons, of which the p orbital along the axis of Vzz holds 1.39 electrons, and the two across it 1.35 each on average. These counts move charge from anions to cations, so they compare only between sites with like neighbours, and to about 0.03 electron. In our tests an imbalance of under 0.2 electron followed the gradient poorly. In a few test crystals an s electron was worth about −19 mm/s of shift, and a p electron +1."]}, "run_times": {"this_property": ["r²SCAN single point with electric field gradients, 2 runs (16 atoms): 10 s (6×6×6 k-mesh) and 13 s (8×8×8 k-mesh) on 16 vCPUs (AMD EPYC).", "r²SCAN single point (16 atoms, 8×8×8 k-mesh): 25 s on 16 vCPUs (AMD EPYC).", "Together these used 13 vCPU-minutes."]}}